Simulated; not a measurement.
{"formula": "Mn6NiRh5", "space_group": "Immm", "property": "magnetic ground state among collinear orders", "method": {"name": "r²SCAN", "program": "dft", "known_error": "On metals of V to Ni other than oxides and halides in our tests, it told rightly whether a magnet has a net moment or is an antiferromagnet in 82 of 96, made strong magnets' net moments 14% too large on average, and gave moments to 13 of 22 that have no magnetic order. Its competing phases and elements may have used any of our builds. Put on one zero, their energies agreed within 0.13 meV per atom in nine of ten, but about one magnetic run in fifty ended in another state."}, "notes": ["The moments are spins alone, and a site's is that within a sphere whose radius is about 0.4 of its atom's shortest bond.", "A label such as Mn1 counts that element's sites, in the structure's order.", "The polarisation is averaged over about 0.1 eV.", "Moments that are too large can reverse the polarisation's sign, as they do in iron.", "In our tests r²SCAN made most magnetic metals' net moments too large, a few by over half. A weak moment can be several times too large, and even a large one may not be real.", "r²SCAN's large moments on Mn made several metals' volumes over 5% too large in our tests."], "caution": "Some of these results are doubtful; see the notes after them.", "values": {"magnetic_order": "ferromagnetic", "kind_of_order_is_decided_in_this_method": false, "net_moment_μB_per_formula_unit": 25.7, "magnetisation_T": 1.83, "site_moments_μB": {"Mn1": 3.71, "Mn2": 3.72, "Ni": 0.98, "Rh1": 0.55, "Rh2": 0.5, "Rh3": 0.43}, "spin_polarisation_at_fermi_level_percent": 65, "list_of_orders": [{"order": "parallel spins", "energy_meV_per_magnetic_atom": 0}, {"order": "spins opposed in none of the Mn1–Mn1 pairs at 2.96 Å, none of the Mn2–Mn2 pairs at 2.98 Å, none of the Mn1–Mn2 pairs at 2.99 Å, 2/3 of the Mn2–Mn2 pairs at 3.04 Å and none at 4.21 Å", "energy_meV_per_magnetic_atom": 13.9}, {"order": "spins opposed in none of the Mn1–Mn1 pairs at 2.96 Å, all of the Mn2–Mn2 pairs at 2.98 Å, half of the Mn1–Mn2 pairs at 2.99 Å, 1/3 of the Mn2–Mn2 pairs at 3.04 Å and all at 4.21 Å", "energy_meV_per_magnetic_atom": 47}, {"order": "spins opposed in all of the Mn1–Mn1 pairs at 2.96 Å, none of the Mn2–Mn2 pairs at 2.98 Å, half of the Mn1–Mn2 pairs at 2.99 Å, 2/3 of the Mn2–Mn2 pairs at 3.04 Å and none at 4.21 Å", "energy_meV_per_magnetic_atom": 48}]}, "structure": {"cell": {"a": 4.258, "b": 6.023, "c": 12.758}, "sites": [["Mn", "4g", 0, 0.2461, 0], ["Mn", "8l", 0, 0.2524, 0.3352], ["Ni", "2b", 0, 0.5, 0.5], ["Rh", "2c", 0.5, 0.5, 0], ["Rh", "4i", 0, 0, 0.1655], ["Rh", "4j", 0.5, 0, 0.3337]], "relaxed_in": "r²SCAN", "starting_structure": "a calculated one from the Alexandria database"}, "ground_state": {"method": "r²SCAN", "program": "dft", "energy_above_hull_meV_per_atom": 0}, "notes_on_the_results": {"notes": ["By their coarse meshes of k-points, the list's energies can be several meV off.", "The magnetic order is undecided, since the lowest states are too close to rank with confidence. One of them has opposed spins and no net moment, and the values are for another.", "This is the lowest state found from 19 collinear starts. The list's distances and energies, per Mn or Ni atom, are from rougher runs with fewer k-points, on the structure relaxed from parallel spins. With the two compared states relaxed and with the full k-points, the best other state lies 3.3 meV per Mn or Ni atom higher. The best other state turns over less often than the simplest orders do, as with two layers up and two down, or unevenly, as with one spin in four. Against parallel spins, the lowest of the simplest lies at +40 meV per Mn or Ni atom with the full k-points. The list leaves out further states, from +51 up.", "The best other state, which lay at +13.9 meV per Mn or Ni atom in the rougher runs, has relaxed into a structure that differs from the ground state's by a strain of up to 1.8% and shifts of up to 0.03 Å. A start with parallel spins that is relaxed from there reaches no clearly lower form."]}}